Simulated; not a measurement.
{"formula": "KNiPS4", "space_group": "P4_2/mnm", "property": "band gap", "method": {"name": "HSE06, without phonons or spin–orbit coupling, but for the values that name the coupling", "program": "dft", "known_error": "In our tests on eight compounds of Cr, Fe, Co or Ni without moments, HSE06's gap was always wider than the measured one, by 0.5 to 2.3 eV, about as much as it lay above plain r²SCAN's."}, "values": {"band_gap_eV": 2.93, "gap_type": "indirect", "valence_top_at": "M", "conduction_bottom_at": "Γ", "least_direct_gap_eV": 2.97, "least_direct_gap_at": "Γ", "band_gap_with_spin_orbit_eV": 2.92}, "structure": {"cell": {"a": 8.243, "c": 10.558}, "sites": [["K", "4d", 0, 0.5, 0.25], ["Ni", "2a", 0, 0, 0], ["Ni", "2b", 0, 0, 0.5], ["P", "4f", 0.2495, 0.2495, 0], ["S", "8i", 0.2337, 0.4969, 0], ["S", "8j", 0.1354, 0.1354, 0.1463]], "relaxed_in": "r²SCAN+rVV10", "starting_structure": "a calculated one from the Materials Project"}, "ground_state": {"method": "r²SCAN+rVV10", "program": "dft", "energy_above_hull_meV_per_atom": 19, "band_gap_eV": 1.2, "magnetic_order": "none"}, "notes_on_the_results": {"notes": ["The gap with spin–orbit coupling is HSE06's, less the 0.01 eV that the coupling takes from the gap in r²SCAN on this structure."]}, "run_times": {"this_property": ["HSE06 single point with band energies (28 atoms, 3×3×3 k-mesh, bands at 5 k-points): 42 s on 32 vCPUs (AMD EPYC).", "r²SCAN single point (28 atoms, 3×3×3 k-mesh): 17 s on 4 vCPUs (AMD EPYC).", "r²SCAN single point (28 atoms, 64 k-points): 12 s on 16 vCPUs (AMD EPYC).", "r²SCAN single point with band energies, 2 runs (28 atoms, 3×3×3 k-mesh): 13 s (bands at 14 k-points) and 17 s (bands at 26 k-points) on 16 vCPUs (AMD EPYC).", "r²SCAN+SOC single point with band energies (28 atoms, 3×3×3 k-mesh, with a search for the band edges over many further k-points): 30 s on 16 vCPUs (AMD EPYC).", "Together these used 43 vCPU-minutes.", "Of these, the runs added for a study of the band edges with spin–orbit coupling (methods run: r²SCAN, r²SCAN+SOC) used 20 vCPU-minutes.", "A calculation may also rest on runs that weren't added for it."]}}